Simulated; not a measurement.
{"formula": "Tl2Sn2S3", "space_group": "C2/c", "property": "orbital make-up of the electronic states", "method": {"name": "r²SCAN+rVV10, with Löwdin's projections of the states", "program": "our DFT code", "known_error": "In our tests on 61 crystals, our DFT code and VASP agreed within 0.05 eV on a centre and 1 point on a share nine times in ten, but another choice of orbitals often changes a share by 10 to 60% of itself, and typically moves a centre by 0.1 eV, or by 0.3 for an early metal's d and 0.7 for a metal's p."}, "notes": ["Our DFT code projects the states on free atoms' orbitals, made orthogonal by Löwdin's method, and our own script averages over energy, so counts and shares are approximate.", "A shell's centre is the mean energy of the middle 80% of its filled states, over all its element's atoms, and its marks are the means around their 10% and 90% points. Its count includes its share of the bonds, so a formally empty shell has one too.", "Energies are from the valence-band top, and states are counted down to −17 eV. A shell may have gaps between its marks, so its centre is a mean and needn't be a level. Weight in a distant band can pull a mark far out, and the centre too.", "The shares of the highest filled and the lowest empty state are means over any states that are degenerate with them. Those within 0.3 eV can differ, since a flatter band nearby can outweigh that state.", "The rest of the states lies in shells that aren't named, such as most elements' outer s, or in no orbital, as between the atoms.", "These states are calculated without spin–orbit coupling, which would split Sn 5p and Tl 6p.", "The remaining notes are on the crystal's structure and ground state.", "Without spin–orbit coupling, a narrow gap in r²SCAN+rVV10 of a compound of Sb, Te, Hg or Tl can be too wide as well as too narrow."], "structure": {"cell": {"a": 14.218, "b": 7.952, "c": 7.044, "beta": 106.02}, "sites": [["Tl", "8f", 0.1181, 0.1061, 0.015], ["Sn", "8f", 0.1202, 0.369, 0.4569], ["S", "4e", 0, 0.5877, 0.25], ["S", "8f", 0.2262, 0.4186, 0.1874]], "relaxed_in": "r²SCAN+rVV10", "starting_structure": "a calculated one from the Materials Project"}, "values": {"filled_shells": {"Tl 6s": {"electrons_per_atom": 1.8, "centre_eV": -4.59, "lower_mark_eV": -6.7, "upper_mark_eV": -1.1}, "Tl 6p": {"electrons_per_atom": 1.1, "centre_eV": null, "lower_mark_eV": null, "upper_mark_eV": -1.0}, "Sn 5s": {"electrons_per_atom": 1.7, "centre_eV": -5.57, "lower_mark_eV": -9.7, "upper_mark_eV": -0.8}, "Sn 5p": {"electrons_per_atom": 1.8, "centre_eV": null, "lower_mark_eV": null, "upper_mark_eV": -0.8}, "S 3p": {"electrons_per_atom": 4.6, "centre_eV": -2.69, "lower_mark_eV": -6.1, "upper_mark_eV": -0.8}}, "shares_within_0.3_eV_of_the_valence_band_top_percent": {"S 3p": 52, "Sn 5s": 15, "Sn 5p": 14, "Tl 6s": 10, "Tl 6p": 5, "the rest": 3}, "shares_within_0.3_eV_of_the_conduction_band_bottom_percent": {"Tl 6p": 44, "Sn 5p": 20, "S 3p": 12, "Sn 5s": 8, "Tl 6s": 1, "the rest": 15}, "shares_of_the_highest_filled_state_percent": {"S 3p": 60, "Sn 5s": 13, "Tl 6s": 12, "Sn 5p": 9, "Tl 6p": 4, "the rest": 2}, "shares_of_the_lowest_empty_state_percent": {"Tl 6p": 40, "Sn 5p": 22, "S 3p": 13, "Sn 5s": 8, "Tl 6s": 1, "the rest": 15}}, "ground_state": {"method": "r²SCAN+rVV10", "program": "our DFT code", "energy_above_hull_meV_per_atom": 0, "magnetic_order": "none"}, "notes_on_the_results": {"notes": ["Part of Tl 6p lies far down, among the s bands, which pull its lower mark down to −12.8 eV, and can pull its centre too, which comes out at −4.18 eV, so neither is given as a value.", "Part of Sn 5p lies far down, among the s bands, which pull its lower mark down to −12.4 eV, and can pull its centre too, which comes out at −3.87 eV, so neither is given as a value."]}, "run_times": {"this_property": ["Our DFT code, r²SCAN+rVV10 single point with density of states (14 atoms, 5×5×5 k-mesh, 8×8×8 k-mesh for the density of states): 45 s on 16 vCPUs (AMD EPYC)."]}}